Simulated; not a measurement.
{"formula": "C11H12O5N2", "space_group": "P1", "property": "Bader charges", "method": {"name": "r²SCAN+rVV10, with Bader's analysis of the density", "program": "our DFT code", "known_error": "In our tests on over 100 crystals, our DFT code's and VASP's mean charges of an element differed by 0.01 e in the median, and by about 0.3 e at most, in perchlorates, where our DFT code's match a calculation with all the electrons."}, "notes": ["Sites are numbered by element in the order of the structure's list, and are given only where an element's atoms differ by 0.05 e or more.", "A Bader charge is not an oxidation state: in a salt it's usually smaller, and in an alloy it also counts how the atoms share the space.", "Our own script averages the atoms' charges, and gives any maximum of the density on a bond between two like atoms of a non-metal or metalloid to those atoms.", "The remaining notes are on the crystal's structure and ground state.", "In a crystal of molecules, the gap in r²SCAN+rVV10 was typically 35 to 45% narrower than by G₀W₀ in our tests."], "values": {"mean_charges_e": {"C": 0.38, "H": 0.12, "O": -0.93, "N": -0.48}, "charges_of_unlike_sites_e": {"C1": -0.03, "C2": 1.51, "C3": 0.46, "C4": 0.0, "C5": -0.07, "C6": 0.48, "C7": -0.05, "C8": 1.6, "C9": 0.01, "C10": -0.02, "C11": 0.26, "H1": 0.09, "H2": 0.1, "H3": 0.07, "H4": 0.12, "H5": 0.1, "H6": 0.52, "H7": 0.07, "H8": 0.05, "H9": 0.08, "H10": 0.09, "H11": 0.08, "H12": 0.07, "O1": -1.15, "O2": -0.49, "O3": -1.27, "O4": -1.24, "O5": -0.47, "N1": -1.34, "N2": 0.38}, "mean_basin_volumes_Å3": {"C": 9.2, "H": 5.9, "O": 15.8, "N": 9.9}}, "structure": {"cell": {"a": 4.817, "b": 6.034, "c": 9.695, "alpha": 99.78, "beta": 100.5, "gamma": 89.76}, "sites": [["C", "1a", 0, 0, 0], ["C", "1a", 0.0086, 0.8931, 0.4697], ["C", "1a", 0.0332, 0.8547, 0.2182], ["C", "1a", 0.1265, 0.0036, 0.1406], ["C", "1a", 0.1791, 0.9349, 0.6172], ["C", "1a", 0.4535, 0.5223, 0.9334], ["C", "1a", 0.5161, 0.4119, 0.5552], ["C", "1a", 0.5871, 0.4037, 0.7104], ["C", "1a", 0.6842, 0.693, 1.0082], ["C", "1a", 0.7794, 0.8483, 0.9351], ["C", "1a", 0.8165, 0.698, 0.1501], ["H", "1a", 0.067, 0.1197, 0.9404], ["H", "1a", 0.1057, 0.0893, 0.6744], ["H", "1a", 0.1358, 0.7978, 0.6714], ["H", "1a", 0.2906, 0.1275, 0.1936], ["H", "1a", 0.2527, 0.566, 0.966], ["H", "1a", 0.3704, 0.8958, 0.3878], ["H", "1a", 0.2885, 0.4064, 0.5171], ["H", "1a", 0.4051, 0.9467, 0.6181], ["H", "1a", 0.5083, 0.3545, 0.9553], ["H", "1a", 0.5987, 0.5708, 0.5364], ["H", "1a", 0.6167, 0.2753, 0.496], ["H", "1a", 0.6812, 0.8498, 0.8256], ["O", "1a", 0.3998, 0.5164, 0.7824], ["O", "1a", 0.4801, 0.4764, 0.2056], ["O", "1a", 0.748, 0.8777, 0.4478], ["O", "1a", 0.7879, 0.3126, 0.7695], ["O", "1a", 0.9162, 0.4387, 0.3013], ["N", "1a", 0.1561, 0.8751, 0.3626], ["N", "1a", 0.7329, 0.5269, 0.2258]], "relaxed_in": "r²SCAN+rVV10", "starting_structure": "a measured one from the Crystallography Open Database"}, "ground_state": {"method": "r²SCAN+rVV10", "program": "our DFT code", "energy_above_hull_meV_per_atom": 306, "magnetic_order": "none"}, "notes_on_the_results": {"notes": ["The remaining notes are on the crystal's structure and ground state.", "Its volume ends 5% smaller than in the measured structure from which it began. The calculation leaves out thermal and zero-point expansion."]}, "run_times": {"this_property": ["Our DFT code, r²SCAN+rVV10 single point with Bader charges (30 atoms, 144 k-points): 33 s on 16 vCPUs (Intel Xeon)."]}}